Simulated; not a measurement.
{"formula": "Cs2VO(P2O7)", "space_group": "Pnma", "property": "Bader charges", "method": {"name": "r²SCAN+U (U = 1 eV on V), with Bader's analysis of the density", "program": "our DFT code", "known_error": "In our tests on over 100 crystals, our DFT code's and VASP's mean charges of an element differed by 0.01 e in the median, and by about 0.3 e at most, in perchlorates, where our DFT code's match a calculation with all the electrons."}, "notes": ["Sites are numbered by element in the order of the structure's list, and are given only where an element's atoms differ by 0.05 e or more.", "A Bader charge is not an oxidation state: in a salt it's usually smaller, and in an alloy it also counts how the atoms share the space.", "Our own script averages the atoms' charges, and gives any maximum of the density on a bond between two like atoms of a non-metal or metalloid to those atoms.", "The remaining notes are on the crystal's structure and ground state.", "r²SCAN+U can choose the wrong magnetic order, or give one to a crystal that really has none.", "A U can give moments to a compound with one d electron that really has none, as it does the metal SrVO₃, and VO₂, whose ions really pair."], "caution": "The crystal's structure or ground state is in some doubt; see the notes after the results.", "structure": {"cell": {"a": 13.402, "b": 7.264, "c": 9.542}, "sites": [["Cs", "4c", 0.0946, 0.25, 0.1277], ["Cs", "4c", 0.3997, 0.25, 0.914], ["V", "4c", 0.2879, 0.25, 0.4805], ["P", "8d", 0.1592, 0.0468, 0.7284], ["O", "4c", 0.1636, 0.25, 0.7996], ["O", "4c", 0.3994, 0.25, 0.5396], ["O", "8d", 0.0538, 0.5127, 0.711], ["O", "8d", 0.2154, 0.0631, 0.5882], ["O", "8d", 0.2233, 0.566, 0.8292]], "relaxed_in": "r²SCAN+U (U = 1 eV on V)", "starting_structure": "a measured one from the Crystallography Open Database"}, "values": {"mean_charges_e": {"Cs": 0.92, "V": 2.16, "P": 3.86, "O": -1.46}, "charges_of_unlike_sites_e": {"O1": -1.62, "O2": -0.9, "O3": -1.57, "O4": -1.51, "O5": -1.52}, "mean_basin_volumes_Å3": {"Cs": 37.1, "V": 8.2, "P": 2.9, "O": 17.4}}, "ground_state": {"method": "r²SCAN+U", "program": "our DFT code", "energy_above_hull_meV_per_atom": 0, "magnetic_order": "ferromagnetic", "kind_of_order_is_decided_in_this_method": false}, "notes_on_the_results": {"notes": ["The basins leave out 2% of the cell, where the density is under 0.001 electrons per bohr³.", "The remaining notes are on the crystal's structure and ground state.", "The magnetic order is undecided, since the lowest states are too close to rank with confidence."]}, "run_times": {"this_property": ["Our DFT code, r²SCAN+U single point with Bader charges (52 atoms, 48 k-points, spin-polarised): 3.0 min on 16 vCPUs (AMD EPYC)."]}}